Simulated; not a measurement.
{"formula": "Sc2S3", "space_group": "Fddd", "property": "vacancy", "of": {"defect": "S vacancy", "site": ["S", "16e", 0.3653, 0.125, 0.125], "charge": 0}, "method": {"name": "r²SCAN supercell, relaxed in a fixed cell", "program": "dft", "known_error": "In 25 pure metals the vacancy's energy was 0.3 eV from the measured one on average and up to 1.1 eV off, and five vacancies other than O's in compounds with a gap were 0.2 to 1.1 eV too low; no alloy or metallic compound was checked, and of magnetic compounds only two oxides, whose O vacancies were 0.3 and 0.9 eV too high."}, "notes": ["It is in a supercell of 60 atoms that repeats every 10.4 Å.", "In the compound the chemical potential of S is at most its element's, and wherever it is lower, the vacancy costs less by as much.", "This functional tends to spread electrons that may really be localised, with a distortion and a deep level, and no starting structure was made to localise one.", "Only the neutral defect was calculated, though in a crystal with a gap a charged one may cost less.", "An element's sites are numbered in the order in which the structure lists them.", "The remaining notes are on the crystal's structure and ground state.", "The gap in r²SCAN is typically 20 to 30% too narrow, by our tests."], "caution": "Some of these results are doubtful; see the notes after them.", "values": {"formation_energy_with_its_atom_put_in_its_element_eV": 3.84, "the_same_with_no_atom_moved_eV": 4.59, "element_as": "orthorhombic S₈ (space group Fddd)", "change_of_net_moment_muB": 0.0}, "structure": {"origin_choice": 2, "cell": {"a": 7.413, "b": 10.42, "c": 22.12}, "sites": [["Sc", "16g", 0.125, 0.125, 0.0414], ["Sc", "16g", 0.125, 0.125, 0.3774], ["S", "16e", 0.3653, 0.125, 0.125], ["S", "32h", 0.1166, 0.3702, 0.2056]], "relaxed_in": "r²SCAN", "starting_structure": "a calculated one from the Materials Project"}, "ground_state": {"method": "r²SCAN", "program": "dft", "energy_above_hull_meV_per_atom": 0, "magnetic_order": "none"}, "notes_on_the_results": {"notes": ["Of the sites that DFT relaxed, the cheapest is S1.", "Relaxing moves the nearest atoms: 4 Sc by 0.22 to 0.32 Å outwards.", "The crystal's gap in r²SCAN is 1.38 eV, and the vacancy leaves 2.0 electrons in the conduction band or near it. Electrons or holes crowd the band of so small a cell, and an estimate of that, 0.31 eV, has been taken off the energy. Even so, the vacancy's energy can lie 0.5 eV from a lone one's.", "A learned potential (PET-OMat) gave DFT its first guesses, and found no other low minimum by pushing the atoms around this vacancy. From the undistorted crystal, DFT reached the same energy. Also relaxed: S2, 0.19 eV higher (its largest move is Sc's 0.32 Å and its highest filled level lies about 1.4 eV above the valence band)."]}, "run_times": {"this_property": ["The learned potential PET-OMat, relaxations of a supercell with a vacancy (59 atoms, 2 defect positions): 31 s on 16 vCPUs (AMD EPYC).", "r²SCAN relaxation in a fixed cell, 5 runs (4 k-points): from 44 s (60 atoms, 4 steps) to 3.6 min (59 atoms, 7 steps) on 16 vCPUs (AMD EPYC), summing to 8.0 min.", "r²SCAN single point, 10 runs (59 atoms): from 15 s (4 k-points) to 1.9 min (4 k-points, spin-polarised) on 16 vCPUs, summing to 11 min.", "r²SCAN single point, 3 runs: from 10 s (20 atoms, 12 k-points) to 90 s (59 atoms, 4 k-points) on 4 vCPUs (Intel Xeon), summing to 2.1 min.", "Together these used 5.3 vCPU-hours.", "Its runs, timed or not, include those on the perfect crystal, but not any shared ones behind its element's energy."]}}